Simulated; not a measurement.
{"formula": "BaCa2ZnO4", "space_group": "Cmcm", "property": "electric field gradients and quadrupole couplings", "method": {"name": "r²SCAN", "program": "dft", "known_error": "In our tests on 74 crystals, 83 quadrupole couplings of various elements lay typically 10% from the measured ones, and within 25% four times in five, though small ones can be far off."}, "notes": ["The gradients are for atoms at rest. Vzz is the tensor's principal value of largest size. A coupling is the size of eQVzz/h, for the isotope's tabulated quadrupole moment Q (Stone, IAEA, INDC(NDS)-0833, 2021). A site's number counts its element's sites in the structure's order.", "The remaining notes are on the crystal's structure and ground state.", "The gap in r²SCAN is typically 20 to 30% too narrow, by our tests."], "caution": "Some of these results are doubtful; see the notes after them.", "structure": {"cell": {"a": 3.454, "b": 11.726, "c": 11.747}, "sites": [["Ba", "4c", 0, 0.1065, 0.25], ["Ca", "8f", 0, 0.3695, 0.0438], ["Zn", "4c", 0, 0.8372, 0.25], ["O", "4a", 0, 0, 0], ["O", "4c", 0, 0.4251, 0.25], ["O", "8f", 0, 0.2607, 0.6177]], "relaxed_in": "r²SCAN", "starting_structure": "a calculated one from the Alexandria database"}, "values": {"sites": {"Ba": {"Vzz_1e21_V_per_m2": -5.76, "asymmetry": 0.93, "isotope": "137Ba", "quadrupole_coupling_size_MHz": 32.9, "highest_NQR_line_MHz": 18.7}, "Ca": {"Vzz_1e21_V_per_m2": 1.25, "asymmetry": 0.12, "isotope": "43Ca", "quadrupole_coupling_size_MHz": 1.23, "highest_NQR_line_MHz": 0.264}, "Zn": {"Vzz_1e21_V_per_m2": -3.11, "asymmetry": 0.24, "Vzz_axis": "along c", "isotope": "67Zn", "quadrupole_coupling_size_MHz": 9.18, "highest_NQR_line_MHz": 2.72}, "O1": {"Vzz_1e21_V_per_m2": 2.88, "asymmetry": 0.12, "isotope": "17O", "quadrupole_coupling_size_MHz": 1.78, "highest_NQR_line_MHz": 0.533}, "O2": {"Vzz_1e21_V_per_m2": 5.86, "asymmetry": 0.54, "isotope": "17O", "quadrupole_coupling_size_MHz": 3.63, "highest_NQR_line_MHz": 1.03}, "O3": {"Vzz_1e21_V_per_m2": 4.04, "asymmetry": 0.15, "isotope": "17O", "quadrupole_coupling_size_MHz": 2.5, "highest_NQR_line_MHz": 0.747}}}, "ground_state": {"method": "r²SCAN", "program": "dft", "energy_above_hull_meV_per_atom": 24, "magnetic_order": "none"}, "notes_on_the_results": {"notes": ["Where the asymmetry is near 1, Vzz's sign and axis say little."]}, "run_times": {"this_property": ["r²SCAN single point with electric field gradients (16 atoms, 192 k-points): 22 s on 4 vCPUs (AMD EPYC)."]}}